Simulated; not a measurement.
{"formula": "SrCaMg6", "space_group": "Amm2", "property": "Bader charges", "method": {"name": "r²SCAN, with Bader's analysis of the density", "program": "our DFT code", "known_error": "In our tests on over 100 crystals, our DFT code's and VASP's mean charges of an element differed by 0.01 e in the median, and by about 0.3 e at most, in perchlorates, where our DFT code's match a calculation with all the electrons."}, "notes": ["Sites are numbered by element in the order of the structure's list, and are given only where an element's atoms differ by 0.05 e or more.", "A Bader charge is not an oxidation state: in a salt it's usually smaller, and in an alloy it also counts how the atoms share the space.", "Our own script averages the atoms' charges, and gives any maximum of the density on a bond between two like atoms of a non-metal or metalloid to those atoms.", "Electrons between the atoms, as in an electride, count as an atom's unless the density has a maximum there."], "caution": "The crystal's structure or ground state is in some doubt; see the notes after the results.", "values": {"mean_charges_e": {"Sr": 1.15, "Ca": 1.25, "Mg": -0.4}, "charges_of_unlike_sites_e": {"Mg1": -0.28, "Mg2": -0.25, "Mg3": -0.44, "Mg4": -0.49}, "mean_basin_volumes_Å3": {"Sr": 22.8, "Ca": 17.7, "Mg": 31.2}}, "structure": {"cell": {"a": 5.291, "b": 7.324, "c": 11.763}, "sites": [["Sr", "2a", 0, 0, 0], ["Ca", "2b", 0.5, 0, 0.2972], ["Mg", "2a", 0, 0, 0.4842], ["Mg", "2b", 0.5, 0, 0.8071], ["Mg", "4d", 0, 0.2145, 0.7337], ["Mg", "4e", 0.5, 0.2123, 0.563]], "relaxed_in": "r²SCAN", "starting_structure": "a calculated one from the Materials Project"}, "ground_state": {"method": "r²SCAN", "program": "our DFT code", "energy_above_hull_meV_per_atom": 84, "magnetic_order": "none"}, "notes_on_the_results": {"notes": ["The remaining notes are on the crystal's structure and ground state.", "Learned potentials relaxed some other structures of this formula and put them higher, and DFT didn't calculate them, so one may still be lower."]}, "run_times": {"this_property": ["Our DFT code, r²SCAN single point with Bader charges (8 atoms, 420 k-points): 31 s on 4 vCPUs (Intel Xeon)."]}}